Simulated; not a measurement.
{"formula": "C28H28N4O2S2", "space_group": "P-1", "property": "effective masses", "method": {"name": "r²SCAN+rVV10 without spin–orbit coupling or phonons, as the bare bands' conductivity masses, averaged over each edge's carriers at 300 K", "program": "The DFT code and BoltzTraP2 26.3.1"}, "notes": ["A carrier's mass is the harmonic mean over directions.", "The distance to the next band is the least at one k-point, among the states within 0.1 eV of the edge.", "A density-of-states mass gives the effective density of states at 300 K, and can lie under the conductivity mass where a band isn't parabolic.", "Values are capped at 50 mₑ. A heavier mass is only rough, and the interpolation's noise can make it far too light.", "Coordinates of k are in the reciprocal axes of the conventional cell.", "The remaining notes are on the crystal's structure and ground state.", "In a crystal of molecules, the gap in r²SCAN+rVV10 was typically 35 to 45% narrower than by G₀W₀ in our tests."], "structure": {"cell": {"a": 7.727, "b": 9.159, "c": 9.52, "alpha": 73.49, "beta": 81.93, "gamma": 71.66}, "sites": [["C", "2i", 0.0431, 0.2791, 0.2593], ["C", "2i", 0.0728, 0.4366, 0.9977], ["C", "2i", 0.106, 0.1392, 0.3651], ["C", "2i", 0.1287, 0.2962, 0.1179], ["C", "2i", 0.1778, 0.6005, 0.3668], ["C", "2i", 0.2171, 0.9804, 0.8382], ["C", "2i", 0.2196, 0.8595, 0.966], ["C", "2i", 0.2753, 0.1683, 0.0937], ["C", "2i", 0.3008, 0.9449, 0.7085], ["C", "2i", 0.3055, 0.7026, 0.9617], ["C", "2i", 0.3277, 0.0322, 0.2067], ["C", "2i", 0.3873, 0.6651, 0.832], ["C", "2i", 0.3864, 0.787, 0.7044], ["C", "2i", 0.4018, 0.3569, 0.467], ["H", "2i", 0.041, 0.1239, 0.4751], ["H", "2i", 0.071, 0.6271, 0.7123], ["H", "2i", 0.0883, 0.5767, 0.4641], ["H", "2i", 0.1011, 0.6422, 0.2684], ["H", "2i", 0.1578, 0.4348, 0.8967], ["H", "2i", 0.154, 0.1039, 0.8394], ["H", "2i", 0.1561, 0.8879, 0.0675], ["H", "2i", 0.2445, 0.6871, 0.3735], ["H", "2i", 0.3042, 0.0397, 0.6103], ["H", "2i", 0.3058, 0.6069, 0.0597], ["H", "2i", 0.3478, 0.1755, -0.013], ["H", "2i", 0.3932, 0.8476, 0.4784], ["H", "2i", 0.4403, 0.9309, 0.1907], ["H", "2i", 0.4477, 0.5426, 0.8289], ["O", "2i", 0.3144, 0.4572, 0.3508], ["N", "2i", 0.2462, 0.0161, 0.3413], ["N", "2i", 0.4594, 0.7618, 0.5663], ["S", "2i", 0.3439, 0.3681, 0.6409]], "relaxed_in": "r²SCAN+rVV10", "starting_structure": "a measured one from the Crystallography Open Database"}, "values": {"electron_mass_mₑ": 31, "electron_masses_by_direction_mₑ": {"at 6° from the normal to the bc plane": 18, "at 26° from the normal to the ac plane": 39, "at 12° from c": "over 50"}, "electron_density_of_states_mass_mₑ": 14, "effective_density_of_conduction_states_at_300_K_per_cm3": 1.3e+21, "conduction_bottom_at": "near k = (0.51, 0.19, −0.25)", "distance_to_the_next_conduction_band_eV": 1.09, "hole_mass_mₑ": 13, "hole_masses_by_direction_mₑ": {"at 14° from the normal to the bc plane": 6.3, "at 16° from [011]": 15, "at 19° from [01−1]": "over 50"}, "hole_density_of_states_mass_mₑ": 8.6, "effective_density_of_valence_states_at_300_K_per_cm3": 6.3e+20, "valence_top_at": "zone-boundary point k = (0.5, 0, 0.5)", "distance_to_the_next_valence_band_eV": 0.01}, "ground_state": {"method": "r²SCAN+rVV10", "program": "dft", "energy_above_hull_meV_per_atom": 204, "magnetic_order": "none"}, "notes_on_the_results": {"notes": ["The conduction band comes within 0.02 eV of its bottom at the zone-boundary point k = (0.5, 0, 0.5) too.", "Electrons, whose edge lies at a point near k = (0.51, 0.19, −0.25): 18.0 mₑ at 6° from the normal to the bc plane, 38.6 at 26° from the normal to the ac plane and 72 at 12° from c, with a harmonic mean of 31.5. Their band comes within 0.02 eV of that edge at the zone-boundary point k = (0.5, 0, 0.5), where the gap counts as direct. Their density-of-states mass, with all bands and valleys, is 13.6 mₑ. At the edge's own wavevector, the next band lies 1.18 eV higher. Among the states within 0.1 eV of the edge, that vertical distance falls to about 1.09 eV.", "Holes, whose edge lies at the zone-boundary point k = (0.5, 0, 0.5): 6.31 mₑ at 14° from the normal to the bc plane, 15.1 at 16° from [011] and 73 at 19° from [01−1], with a harmonic mean of 12.6. Their density-of-states mass, with all bands and valleys, is 8.55 mₑ. At the edge's own wavevector, the next band lies 0.13 eV lower. Among the states within 0.1 eV of the edge, that vertical distance falls to about 0.01 eV."], "on_the_method": {"known_error": "We have no test on crystals of molecules or on bands as narrow as its electrons' and holes', whose masses depend strongly on the functional, and whose real carriers often hop as small polarons."}}, "run_times": {"this_property": ["r²SCAN+rVV10 single point with band energies, 5 runs (64 atoms, 18 k-points): from 7 s (bands at 1 k-point) to 67 s (bands at 320 k-points) on 16 vCPUs, summing to 3.5 min.", "BoltzTraP2, band interpolation and Boltzmann transport (64 atoms, 5 bands, 281 irreducible k-points): 3 s on 4 vCPUs (AMD EPYC).", "Together these used 56 vCPU-minutes."]}}